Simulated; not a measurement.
{"material": "C49-TiSi₂ on AlGaN₂(10-10)", "family": "contacts to nitride semiconductors", "design": {"semiconductor": "AlGaN2", "face": "(10-10)", "contact": "C49-TiSi2"}, "name": "C49-TiSi₂ on AlGaN₂(10-10)", "semiconductor": "AlGaN2", "semiconductor_face": "(10-10)", "contact": "C49-TiSi2", "contact_structure": "C49", "contact_space_group": "Cmcm", "spin": "none, so any magnetic order is left out", "terminating_element": null, "segregated_element": null, "method": "Periodic cells of alternating semiconductor and contact, each with two interfaces and its own orientation of the contact, which takes the strain. The learned potential PET-MAD chose each cell's endings and arrangement. Our DFT code then relaxed all but the semiconductor's middle in r²SCAN (PAW, 480 eV). A barrier joins r²SCAN's Fermi level to the bulk's HSE06 band edges through the electrostatic potential in that middle, with spin–orbit coupling in the valence edge. It is the named face's, and the interface energy is the mean of that face's and the opposite one's. The interface energy is against the bulk semiconductor and the strained contact, whose strain energy is the learned potential's, at the chemical potentials given, which are in the middle of any range that is left free, and against the pure element for any added atoms. That with no reservoir has each cell at the potentials that favour it least, of those that the two crystals allow with the difference between the two mixed elements held as given. A relaxation has settled once its forces are under 0.12 eV/Å and the next step promises under 0.03 eV, or once they are under 0.35 eV/Å and two steps have gained under 0.03 eV.", "check_against_measurements": {"summary": "This method failed its comparison with measurements on such contacts. Against published electron barriers of 13 contacts on GaN and AlN, it was 1.16 eV off (root mean square), though studies of n-type and p-type layers differ by more than that among themselves. Within one study, the difference between two contacts was 1.00 eV off, which is worse than the 0.42 eV of predicting none. AlGaN₂, BN, most compounds and interface energies are unchecked. That comparison came before the search was made to favour stoichiometric faces, and a rerun of most of its cases was still worse than predicting none. The calculated gaps of GaN and AlN are 3.15 and 5.61 eV, against a measured 3.43 (Liu et al., MRS Proceedings) and 6.02 (Physical Review B 82, 075208, 2010). So these values are this method's, and aren't known to be a real contact's.", "properties": {}}, "notes": ["with one cell, the barrier is that of the arrangement found, and another search could give a different one", "this face is nonpolar, but the ordered crystal's two sides differ, so the barrier is one side's, and is rough, as the potential's slope in the semiconductor's middle is followed in a straight line to the face", "every interface is clean and at 0 K; the search lets the outer 3 to 4 Å of each crystal mix, which for a reactive metal can take up most or all of the contact, as that may be only 11 Å thick", "the search is short and can miss the lowest arrangement, and the barriers have no image lowering or band bending", "the k-mesh is shifted to leave out the zone's centre, so states at a band's very edge aren't sampled; a negative barrier means that the Fermi level lies in the band, and its size is rough", "VASP supplied the band edges' small steps from the k-mesh to the true extrema, and the spin–orbit shift", "the two mixed elements' chemical potentials differ as the energies of formation of AlN and GaN do, or as nearly as the contact allows", "in choosing the cells, any more or less N than a stoichiometric face has was priced at whichever end of the semiconductor's range of chemical potentials favours it least", "AlGaN₂ is an ordered crystal, which stands for the alloy with equal parts"], "electron_barrier_eV": 1.29, "hole_barrier_eV": 2.89, "hse06_band_gap_eV": 4.18, "interface_energy_J_per_m2": 1.33, "interface_energy_with_no_reservoir_J_per_m2": 2.06, "values_are": "means over the cells", "cells_without_a_result": 0, "barrier_standard_error_eV": 0.27, "barrier_standard_error_is": "from the 0.27 eV by which such a contact's cells usually scatter", "chemical_potentials_against_the_elements_eV": {"Al": -2.6, "Ga": -0.65, "N": -0.65, "Ti": -0.83, "Si": -0.41}, "cells": [{"contact_face": "(010)", "contact_strains_percent": [1.7, -5.9], "area_angstrom2": 48.1, "formula": "Al24Ga26N51Si31Ti20", "electron_barrier_eV": 1.29, "hole_barrier_eV": 2.89, "interface_energy_J_per_m2": 1.33, "rough_electron_barrier_at_the_opposite_face_eV": 1.91, "k_mesh": [6, 4, 1], "largest_force_eV_per_angstrom": 0.111, "relaxation_settled": true, "thickest_mixed_layer_angstrom": 0.0, "contact_atoms": 51, "contact_atoms_over_3.6_angstrom_from_the_semiconductors": 32, "structure_from_the_learned_potential": {"lattice_angstrom": [[0.0, 5.098, 0.0], [-9.436, 0.0, 0.0], [2.406, -2.341, 38.483]], "species": ["Si", "Si", "Si", "Si", "Si", "Si", "Si", "Si", "Ti", "Ti", "Ti", "Ti", "N", "Ga", "Ga", "N", "N", "N", "Al", "N", "N", "Al", "Al", "Ga", "N", "N", "Ga", "Ga", "N", "Al", "N", "Al", "N", "Al", "N", "Ga", "N", "Ga", "N", "Ga", "N", "Al", "N", "Al", "N", "Al", "N", "Ga", "N", "Ga", "N", "Ga", "N", "Al", "N", "Al", "N", "Al", "N", "Ga", "N", "Ga", "N", "Ga", "N", "Al", "N", "Al", "N", "Al", "N", "Ga", "N", "Ga", "N", "Ga", "N", "Al", "N", "Al", "N", "Al", "N", "Ga", "N", "Ga", "N", "Ga", "N", "Al", "Al", "Al", "N", "N", "N", "N", "N", "Ga", "Ga", "N", "Ga", "Al", "Al", "N", "N", "Al", "N", "N", "N", "N", "Ga", "Ga", "Ga", "Ti", "Ti", "Ti", "Si", "Ti", "Si", "Si", "Si", "Si", "Si", "Si", "Ti", "Ti", "Ti", "Ti", "Si", "Si", "Si", "Si", "Si", "Si", "Si", "Si", "Ti", "Ti", "Ti", "Ti", "Si", "Si", "Si", "Si", "Si", "Si", "Si", "Si", "Ti", "Ti", "Ti", "Ti"], "cartesian_positions_angstrom": [[-0.42, 4.128, -13.472], [-2.732, 4.129, -13.472], [-2.728, 1.666, -13.443], [-0.416, 1.662, -13.444], [-7.497, 1.638, -13.38], [-5.082, 1.627, -13.382], [-5.085, 4.12, -13.261], [-7.505, 4.126, -13.265], [-6.29, 0.46, -11.417], [-9.242, 0.315, -11.381], [-3.339, 0.318, -11.382], [-1.573, 2.951, -11.198], [-1.571, 0.277, -10.531], [-4.237, 2.77, -10.443], [-8.351, 2.765, -10.438], [-7.777, 0.798, -10.22], [-4.803, 0.801, -10.22], [-1.572, 3.153, -8.824], [-1.572, 5.042, -8.644], [-4.711, 3.264, -8.63], [-7.872, 3.263, -8.628], [-4.731, 5.143, -8.501], [-7.85, 5.141, -8.5], [-6.291, 2.564, -7.746], [-0.031, 0.579, -7.71], [-3.114, 0.579, -7.711], [-0.056, 2.546, -7.756], [-3.091, 2.547, -7.758], [-6.291, 0.609, -7.636], [-6.29, 0.006, -5.851], [-6.291, 3.216, -5.916], [-3.136, 0.006, -5.888], [-3.138, 3.206, -5.934], [-9.445, 0.006, -5.888], [-9.445, 3.206, -5.934], [-7.864, 2.55, -4.994], [-7.864, 0.584, -4.994], [-4.718, 2.55, -4.994], [-4.718, 0.584, -4.994], [-1.573, 2.55, -4.994], [-1.573, 0.584, -4.994], [-4.718, 0.012, -3.178], [-4.718, 3.217, -3.178], [-1.573, 0.012, -3.178], [-1.573, 3.217, -3.178], [-7.864, 0.012, -3.178], [-7.864, 3.217, -3.178], [-6.291, 2.55, -2.27], [-6.291, 0.584, -2.27], [-3.145, 2.55, -2.27], [-3.145, 0.584, -2.27], [-9.436, 2.55, -2.27], [-9.436, 0.584, -2.27], [-3.145, 0.012, -0.454], [-3.145, 3.217, -0.454], [-9.436, 0.012, -0.454], [-9.436, 3.217, -0.454], [-6.291, 0.012, -0.454], [-6.291, 3.217, -0.454], [-4.718, 2.55, 0.454], [-4.718, 0.584, 0.454], [-1.573, 2.55, 0.454], [-1.573, 0.584, 0.454], [-7.864, 2.55, 0.454], [-7.864, 0.584, 0.454], [-1.573, 0.012, 2.27], [-1.573, 3.217, 2.27], [-7.864, 0.012, 2.27], [-7.864, 3.217, 2.27], [-4.718, 0.012, 2.27], [-4.718, 3.217, 2.27], [-3.145, 2.55, 3.178], [-3.145, 0.584, 3.178], [-9.436, 2.55, 3.178], [-9.436, 0.584, 3.178], [-6.291, 2.55, 3.178], [-6.291, 0.584, 3.178], [-9.436, 0.012, 4.994], [-9.436, 3.217, 4.994], [-6.291, 0.012, 4.994], [-6.291, 3.217, 4.994], [-3.145, 0.012, 4.994], [-3.145, 3.217, 4.994], [-1.573, 2.547, 5.876], [-1.574, 0.589, 5.888], [-7.858, 2.552, 5.897], [-7.859, 0.586, 5.913], [-4.722, 2.554, 5.903], [-4.723, 0.587, 5.917], [-1.574, 5.106, 7.675], [-7.851, 5.11, 7.715], [-4.727, 5.112, 7.72], [-1.575, 3.216, 7.697], [-7.843, 3.214, 7.744], [-4.734, 3.215, 7.756], [-0.006, 0.585, 8.58], [-3.139, 0.589, 8.589], [-0.008, 2.54, 8.578], [-3.132, 2.545, 8.596], [-6.292, 0.581, 8.679], [-6.293, 2.544, 8.664], [-0.021, 5.108, 10.358], [-3.124, 5.118, 10.373], [-0.014, 3.226, 10.388], [-3.117, 3.236, 10.421], [-6.293, 5.142, 10.506], [-6.3, 3.242, 10.63], [-1.573, 0.626, 11.264], [-4.658, 0.629, 11.289], [-7.93, 0.595, 11.295], [-4.644, 2.584, 11.362], [-7.956, 2.554, 11.378], [-1.554, 2.618, 11.395], [-1.564, 0.308, 13.234], [-4.152, 0.678, 13.246], [-8.419, 0.452, 13.254], [-9.405, 2.892, 13.561], [-6.331, 3.187, 13.608], [-3.503, 3.317, 13.658], [-6.283, 0.621, 14.224], [-2.71, 1.74, 15.221], [-0.321, 4.388, 15.353], [-4.995, 4.284, 15.487], [-7.546, 1.994, 15.502], [-0.406, 1.828, 16.168], [-2.683, 4.335, 16.189], [-5.066, 1.784, 16.235], [-7.415, 4.461, 16.248], [-3.881, 0.531, 18.182], [-1.527, 3.087, 18.186], [-8.613, 0.584, 18.19], [-6.244, 3.113, 18.194], [-3.881, 3.081, 18.189], [-1.531, 0.536, 18.179], [-8.609, 3.12, 18.19], [-6.244, 0.567, 18.228], [-2.71, 1.805, 20.202], [-0.352, 4.382, 20.199], [-7.43, 1.838, 20.201], [-5.06, 4.372, 20.204], [-5.068, 1.832, 20.827], [-2.706, 4.355, 20.823], [-0.356, 1.834, 20.816], [-7.422, 4.38, 20.818], [-3.887, 0.544, 22.408], [-1.538, 3.091, 22.441], [-8.606, 0.557, 22.401], [-6.238, 3.11, 22.437], [-6.221, 0.559, 23.103], [-3.888, 3.09, 23.107], [-1.554, 0.55, 23.104], [-8.606, 3.109, 23.028]]}, "structure_relaxed_in_r2scan": {"lattice_angstrom": [[0.0, 5.098, 0.0], [-9.436, 0.0, 0.0], [2.405, -2.328, 38.564]], "species": ["Si", "Si", "Si", "Si", "Si", "Si", "Si", "Si", "Ti", "Ti", "Ti", "Ti", "N", "Ga", "Ga", "N", "N", "N", "Al", "N", "N", "Al", "Al", "Ga", "N", "N", "Ga", "Ga", "N", "Al", "N", "Al", "N", "Al", "N", "Ga", "N", "Ga", "N", "Ga", "N", "Al", "N", "Al", "N", "Al", "N", "Ga", "N", "Ga", "N", "Ga", "N", "Al", "N", "Al", "N", "Al", "N", "Ga", "N", "Ga", "N", "Ga", "N", "Al", "N", "Al", "N", "Al", "N", "Ga", "N", "Ga", "N", "Ga", "N", "Al", "N", "Al", "N", "Al", "N", "Ga", "N", "Ga", "N", "Ga", "N", "Al", "Al", "Al", "N", "N", "N", "N", "N", "Ga", "Ga", "N", "Ga", "Al", "Al", "N", "N", "Al", "N", "N", "N", "N", "Ga", "Ga", "Ga", "Ti", "Ti", "Ti", "Si", "Ti", "Si", "Si", "Si", "Si", "Si", "Si", "Ti", "Ti", "Ti", "Ti", "Si", "Si", "Si", "Si", "Si", "Si", "Si", "Si", "Ti", "Ti", "Ti", "Ti", "Si", "Si", "Si", "Si", "Si", "Si", "Si", "Si", "Ti", "Ti", "Ti", "Ti"], "cartesian_positions_angstrom": [[-0.411, 4.135, -13.508], [-2.733, 4.145, -13.516], [-2.734, 1.654, -13.463], [-0.409, 1.651, -13.472], [-7.472, 1.61, -13.43], [-5.105, 1.606, -13.434], [-5.096, 4.116, -13.293], [-7.482, 4.144, -13.321], [-6.293, 0.452, -11.33], [-9.23, 0.298, -11.403], [-3.357, 0.296, -11.405], [-1.569, 2.958, -11.152], [-1.574, 0.262, -10.566], [-4.319, 2.803, -10.463], [-8.266, 2.791, -10.461], [-7.798, 0.779, -10.213], [-4.788, 0.803, -10.218], [-1.572, 3.149, -8.815], [-1.573, 5.043, -8.674], [-4.712, 3.272, -8.605], [-7.87, 3.264, -8.604], [-4.725, 5.146, -8.491], [-7.857, 5.138, -8.487], [-6.29, 2.569, -7.741], [-0.039, 0.582, -7.708], [-3.107, 0.585, -7.71], [-0.053, 2.548, -7.767], [-3.093, 2.551, -7.768], [-6.291, 0.618, -7.629], [-6.29, 0.007, -5.855], [-6.291, 3.216, -5.9], [-3.133, 0.007, -5.898], [-3.136, 3.207, -5.925], [-9.449, 0.006, -5.897], [-9.445, 3.206, -5.924], [-7.864, 2.55, -4.994], [-7.864, 0.584, -4.994], [-4.718, 2.55, -4.994], [-4.718, 0.584, -4.994], [-1.573, 2.55, -4.994], [-1.573, 0.584, -4.994], [-4.718, 0.012, -3.178], [-4.718, 3.217, -3.178], [-1.573, 0.012, -3.178], [-1.573, 3.217, -3.178], [-7.864, 0.012, -3.178], [-7.864, 3.217, -3.178], [-6.291, 2.55, -2.27], [-6.291, 0.584, -2.27], [-3.145, 2.55, -2.27], [-3.145, 0.584, -2.27], [-9.436, 2.55, -2.27], [-9.436, 0.584, -2.27], [-3.145, 0.012, -0.454], [-3.145, 3.217, -0.454], [-9.436, 0.012, -0.454], [-9.436, 3.217, -0.454], [-6.291, 0.012, -0.454], [-6.291, 3.217, -0.454], [-4.718, 2.55, 0.454], [-4.718, 0.584, 0.454], [-1.573, 2.55, 0.454], [-1.573, 0.584, 0.454], [-7.864, 2.55, 0.454], [-7.864, 0.584, 0.454], [-1.573, 0.012, 2.27], [-1.573, 3.217, 2.27], [-7.864, 0.012, 2.27], [-7.864, 3.217, 2.27], [-4.718, 0.012, 2.27], [-4.718, 3.217, 2.27], [-3.145, 2.55, 3.178], [-3.145, 0.584, 3.178], [-9.436, 2.55, 3.178], [-9.436, 0.584, 3.178], [-6.291, 2.55, 3.178], [-6.291, 0.584, 3.178], [-9.436, 0.012, 4.994], [-9.436, 3.217, 4.994], [-6.291, 0.012, 4.994], [-6.291, 3.217, 4.994], [-3.145, 0.012, 4.994], [-3.145, 3.217, 4.994], [-1.575, 2.547, 5.885], [-1.574, 0.59, 5.881], [-7.858, 2.551, 5.902], [-7.86, 0.588, 5.904], [-4.721, 2.553, 5.911], [-4.721, 0.587, 5.909], [-1.578, 5.103, 7.676], [-7.853, 5.11, 7.714], [-4.724, 5.112, 7.723], [-1.58, 3.213, 7.698], [-7.847, 3.214, 7.734], [-4.727, 3.213, 7.752], [-0.011, 0.587, 8.565], [-3.135, 0.584, 8.586], [-0.01, 2.539, 8.59], [-3.132, 2.54, 8.627], [-6.291, 0.588, 8.654], [-6.294, 2.547, 8.668], [-0.026, 5.105, 10.352], [-3.127, 5.107, 10.386], [-0.017, 3.223, 10.384], [-3.119, 3.223, 10.442], [-6.288, 5.146, 10.496], [-6.306, 3.244, 10.564], [-1.572, 0.623, 11.275], [-4.654, 0.629, 11.26], [-7.932, 0.591, 11.251], [-4.68, 2.588, 11.388], [-7.945, 2.557, 11.383], [-1.542, 2.645, 11.457], [-1.57, 0.29, 13.212], [-4.148, 0.683, 13.228], [-8.402, 0.422, 13.201], [-9.311, 2.825, 13.615], [-6.35, 3.218, 13.617], [-3.634, 3.337, 13.769], [-6.285, 0.642, 14.173], [-2.67, 1.739, 15.17], [-0.326, 4.383, 15.306], [-5.007, 4.367, 15.507], [-7.539, 1.983, 15.487], [-0.396, 1.819, 16.172], [-2.672, 4.351, 16.182], [-5.045, 1.844, 16.175], [-7.421, 4.461, 16.228], [-3.881, 0.566, 18.162], [-1.523, 3.097, 18.174], [-8.609, 0.569, 18.184], [-6.242, 3.124, 18.172], [-3.875, 3.107, 18.168], [-1.532, 0.542, 18.162], [-8.606, 3.123, 18.174], [-6.241, 0.589, 18.197], [-2.71, 1.831, 20.208], [-0.347, 4.386, 20.205], [-7.422, 1.846, 20.202], [-5.061, 4.397, 20.197], [-5.064, 1.848, 20.85], [-2.707, 4.378, 20.845], [-0.351, 1.843, 20.822], [-7.418, 4.383, 20.822], [-3.884, 0.566, 22.43], [-1.529, 3.102, 22.442], [-8.602, 0.562, 22.402], [-6.243, 3.121, 22.44], [-6.232, 0.565, 23.116], [-3.888, 3.122, 23.104], [-1.536, 0.557, 23.115], [-8.6, 3.116, 23.049]]}}], "notes_on_the_results": {"notes": ["the search could add or remove atoms at the chemical potentials given, as if from a reservoir, and the interface energy includes what that gained; had the two crystals been their only source, with pure elements left over or the alloy's proportions shifted, the same cells would give 2.06 J/m², or less if those elements reacted in turn"]}, "run_times": ["structure search with the learned potential PET-MAD (152 atoms): 1,200 s on 16 vCPUs (AMD EPYC).", "r²SCAN relaxation in our DFT code (152 atoms): 144 s on 16 vCPUs (AMD EPYC).", "r²SCAN single point in our DFT code (152 atoms): 593 s on 16 vCPUs (AMD EPYC)."]}